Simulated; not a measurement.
{"formula": "Cs3UF7", "space_group": "Cm", "property": "relaxed structure and formation energy", "method": {"name": "r²SCAN+U (U = 1 eV on uranium)", "program": "dft", "known_error": "On oxides and halides of Ce and uranium in our tests, it missed measured formation enthalpies by 0.04 eV per atom on average."}, "notes": ["A learned potential took the relaxation's first steps, and DFT finished it. No distortion of lower symmetry was looked for, except any that an order of spins or orbitals brings, so the crystal may be unstable against one.", "The values with spin–orbit coupling rest on a further run, with no atom moved and the spins started along c. All the others leave it out.", "The hull is built from a list of measured and predicted phases of these elements, in the same method. Most of those were relaxed by a learned potential and then loosely by DFT, which in a few left the potential's cell as it was.", "The energies of the metals with a U, and of O₂, F₂ and Cl₂, each have a shift that is fitted to measured formation enthalpies.", "In our tests on fluorides of Cr and Co, the method favoured the metal's higher valence by about 0.2 eV per metal atom, which bears on the energy above the hull.", "A label such as Cs1 counts that element's sites, in the structure's order.", "The formation energy is relative to bcc Cs, uranium's fitted energy and F₂'s fitted energy.", "Our list of phases has no other structure of this formula, so none was compared.", "The moments on uranium are the spins alone, without the orbital moment, which opposes the spin and is usually as large or larger. The real moments on uranium, and their order, may be quite different, or they may vanish.", "Uranium has no stable isotope, so this crystal is radioactive.", "The formation energy isn't corrected for spin–orbit coupling.", "In our tests on UO₂, CeO₂ and CeF₃, the gap in r²SCAN+U was about 1 to 3 eV too narrow (against the measured gaps in Chen and Kaltsoyannis, J. Phys. Chem. C 126, 11426, 2022; Lukens et al., Chemical Science, 2023; and Itoh et al., Journal of Luminescence, 2009).", "With spin–orbit coupling a gap in r²SCAN+U is usually too narrow, so it needn't be nearer the real one than the gap without.", "r²SCAN+U can choose the wrong magnetic order, or give one to a crystal that really has none."], "caution": "Some of these results are doubtful; see the notes after them.", "structure": {"cell": {"a": 9.85, "b": 9.151, "c": 7.52, "beta": 129.13}, "sites": [["Cs", "2a", 0, 0, 0], ["Cs", "4b", 0.015, 0.2654, 0.5725], ["U", "2a", 0.5519, 0, 0.1186], ["F", "2a", 0.3799, 0, 0.2128], ["F", "2a", 0.7049, 0, 0.9965], ["F", "2a", 0.8253, 0, 0.4851], ["F", "4b", 0.1168, 0.2718, 0.2638], ["F", "4b", 0.3777, 0.1545, 0.8235]], "relaxed_in": "r²SCAN+U (U = 1 eV on uranium)", "before_relaxation": {"source": "a calculated one from the Alexandria database", "space_group": "Cm", "cell": {"a": 9.812, "b": 9.396, "c": 7.483, "beta": 127.94}, "sites": [["Cs", "2a", 0, 0, 0], ["Cs", "4b", 0.004, 0.2622, 0.5574], ["U", "2a", 0.5439, 0, 0.1054], ["F", "2a", 0.3799, 0, 0.2149], ["F", "2a", 0.6938, 0, 0.9765], ["F", "2a", 0.8079, 0, 0.4711], ["F", "4b", 0.1127, 0.2733, 0.2447], ["F", "4b", 0.3626, 0.1473, 0.8156]]}}, "values": {"formation_energy_eV_per_atom": -3.489, "energy_above_hull_meV_per_atom": 14, "band_gap_eV": 2.1, "gap_is_direct": true, "least_direct_gap_eV": 2.1, "density_g_per_cm3": 4.86, "volume_Å3_per_atom": 23.9, "magnetic_order": "ferromagnetic", "kind_of_order_is_decided_in_this_method": false, "net_moment_μB_per_formula_unit": 2.0, "band_gap_with_spin_orbit_eV": 1.81, "dimensions_of_bonding": 3, "is_polar": true, "nearest_neighbours_Å": {"U–F": 2.2, "Cs–F": 2.88}, "neighbours": {"Cs1": "7 F at 2.89 to 3.35 Å", "Cs2": "7 F at 2.88 to 3.28 Å", "U": "7 F at 2.20 to 2.34 Å [distorted UF₇ pentagonal bipyramid]", "F1, F3, F4 and F5": "1 U at 2.21 to 2.34 Å and 3 Cs at 2.88 to 3.35 Å", "F2": "1 U at 2.20 Å and 3 Cs (1 at 2.89 and 2 at 3.28 Å)"}, "lowest_mixture_of_other_formulas": [{"formula": "Cs2UF6", "space_group": "Cmcm", "share_of_atoms": 0.818, "formation_energy_eV_per_atom": -3.644, "structure_is_by_analogy": true}, {"formula": "CsF", "space_group": "Fm-3m", "share_of_atoms": 0.182, "formation_energy_eV_per_atom": -2.867, "structure_is_from": "the Materials Project"}], "energy_above_that_mixture_meV_per_atom": 14}, "notes_on_the_results": {"notes": ["The lowest orders that were compared lie within 1 meV per magnetic atom of each other, so in this method the crystal would order only below about 10 K, if at all, unless other pairs of spins couple more strongly.", "The relaxed crystal is itself among the listed phases, one from Alexandria.", "The magnetic order is undecided, since the lowest states are too close to rank with confidence.", "Occupations of the f shells' natural orbitals, out of 1 for each spin, with U = 1 eV on uranium: U, majority 0.99 × 2, 0.10, 0.08, 0.06, 0.05, 0.04 and minority 0.08, 0.06 × 2, 0.05 × 2, 0.02 × 2. These 5f orbitals are found without spin–orbit coupling, which would mix them, so the real states are combinations of them.", "The electrons with a U may settle in several states, and this is the lowest that a search found in this cell.", "The band gap is direct, at the zone-boundary point k = (0, 0, 0.5). Both edges of the gap belong to the majority spin. The conduction bands are as low at a point near k = (0.4, 0, 0.3), to within 0.01 eV. Here k is in the reciprocal axes of the conventional cell."]}, "run_times": {"relaxation_and_ground_state": ["The learned potential PET-OMat, first guess at the structure, which DFT may not use (11 atoms): 8 s on 4 vCPUs (AMD EPYC).", "r²SCAN+U single point, 11 runs: from 19 s (11 atoms, 36 k-points, light settings) to 1.7 min (11 atoms, 36 k-points, spin-polarised) on 4 vCPUs (Intel Xeon), summing to 9.0 min.", "r²SCAN+U single point, 4 runs (spin-polarised): from 17 s (22 atoms, 24 k-points, light settings) to 63 s (22 atoms, 72 k-points) on 16 vCPUs (Intel Xeon), summing to 3.0 min.", "r²SCAN+U search for the lowest filling of the orbitals, 2 runs (11 atoms, 12 k-points, spin-polarised, light settings): 32 to 74 s each on 4 vCPUs (Intel Xeon).", "r²SCAN+U relaxation (11 atoms, 36 k-points, spin-polarised, 8 steps): 2.0 min on 16 vCPUs (Intel Xeon).", "r²SCAN+U single point with band energies, 2 runs (11 atoms, 144 k-points, spin-polarised): 48 s (bands at 17 k-points) and 61 s (bands at 93 k-points) on 16 vCPUs (Intel Xeon).", "r²SCAN+U single point with band energies (11 atoms, 3×3×3 k-mesh, bands at 20 k-points, spin-polarised): 80 s on 4 vCPUs (Intel Xeon).", "r²SCAN+U+SOC single point with band energies, 2 runs (11 atoms, 3×3×3 k-mesh): 37 s (bands at 20 k-points) and 4.2 min (with a search for the band edges over many further k-points) on 16 vCPUs.", "Together these used 3.9 vCPU-hours."]}}